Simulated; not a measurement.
{"material": "amorphous Sb₁₅Si₁₄Se₇₁", "nominal_atomic_percent": {"Sb": 15.0, "Se": 71.0, "Si": 14.0}, "how_its_cells_were_made": "A learned potential (a NEP) cooled 6 melts of about 100 atoms (starting temperature 1200 K) at 0.7 K/ps, under 0.3 GPa, and another, PET-MAD, annealed them. VASP, in r²SCAN+rVV10 without spin, then relaxed each glass's atoms and volume at 0 K. The melts were cooled under a load, which was chosen to bring six trial glasses near their measured densities. So fast a quench leaves more disorder than a real glass has, and the composition may really crystallise or unmix.", "cell": "Number 4 of 6. One cell's values scatter about the glass's.", "atoms_in_the_cell": {"Sb": 16, "Se": 73, "Si": 14}, "structure": {"method": "A learned potential's quench, last relaxed in r²SCAN+rVV10 by our DFT code.", "cubic_cell_side_angstrom": 14.607, "positions_angstrom": {"Sb": [[12.37, 8.03, 5.11], [4.81, 10.8, 7.53], [9.82, 5.22, 2.25], [13.15, 5.04, 12.21], [9.24, 4.19, 10.87], [6.84, 4.61, 13.64], [2.26, 1.93, 9.1], [8.99, 0.91, 6.64], [6.3, 8.2, 4.0], [14.24, 11.91, 9.6], [2.92, 11.35, 14.5], [14.53, 6.3, 7.34], [6.34, 0.93, 2.93], [3.34, 7.95, 10.35], [5.7, 11.38, 11.59], [2.76, 4.37, 6.46]], "Se": [[8.89, 8.44, 4.07], [12.99, 14.58, 4.66], [2.14, 8.66, 8.14], [2.45, 9.92, 3.49], [0.11, 2.39, 10.56], [12.44, 2.6, 7.17], [9.68, 7.9, 0.34], [8.02, 0.99, 0.93], [0.09, 12.86, 1.81], [3.05, 14.38, 7.92], [4.31, 12.47, 5.34], [7.72, 2.83, 4.17], [1.6, 9.36, 11.73], [9.35, 6.21, 4.62], [8.93, 7.35, 7.71], [12.36, 5.14, 9.71], [3.75, 3.99, 8.82], [1.29, 7.53, 13.2], [3.19, 12.08, 10.94], [11.25, 1.92, 10.79], [0.14, 4.05, 3.87], [10.0, 13.93, 8.49], [7.16, 5.96, 8.4], [10.79, 12.41, 6.87], [1.05, 5.8, 11.63], [3.96, 12.87, 1.76], [2.23, 1.56, 2.01], [11.06, 3.11, 3.29], [9.76, 13.91, 12.36], [12.23, 7.44, 12.61], [12.22, 6.28, 2.03], [8.46, 6.78, 11.57], [11.58, 14.56, 0.99], [8.18, 10.52, 12.06], [13.8, 3.24, 0.61], [5.28, 2.96, 0.38], [4.87, 9.94, 13.62], [13.45, 8.15, 8.95], [7.21, 10.59, 6.5], [7.1, 2.99, 11.63], [3.95, 8.46, 6.63], [4.64, 5.9, 13.03], [10.35, 4.34, 13.33], [5.56, 9.2, 9.95], [0.52, 13.18, 11.67], [13.73, 14.18, 8.38], [10.14, 3.13, 7.43], [7.31, 13.52, 4.26], [4.23, 2.72, 5.04], [8.84, 11.87, 0.83], [14.24, 11.51, 5.68], [3.85, 1.12, 11.13], [5.99, 5.43, 6.4], [2.02, 3.06, 13.19], [6.45, 6.61, 1.87], [6.23, 13.05, 9.44], [12.32, 11.19, 13.85], [11.83, 11.41, 10.41], [13.19, 14.48, 12.19], [6.18, 10.35, 2.66], [2.38, 0.99, 14.29], [2.42, 5.34, 1.38], [9.6, 13.89, 3.82], [11.85, 11.24, 2.91], [7.31, 8.1, 0.29], [0.32, 7.94, 5.38], [12.26, 5.71, 6.2], [1.0, 2.51, 6.83], [8.47, 9.61, 8.22], [11.92, 9.17, 7.58], [6.26, 13.47, 13.13], [6.84, 1.95, 7.76], [2.65, 9.14, 1.29]], "Si": [[4.27, 11.31, 3.42], [13.54, 12.54, 3.76], [12.73, 2.88, 9.45], [4.14, 13.86, 9.86], [11.73, 12.74, 12.27], [1.09, 3.53, 1.85], [8.28, 12.43, 13.28], [12.89, 4.16, 2.52], [10.14, 6.63, 13.07], [6.28, 3.17, 5.91], [12.93, 13.23, 6.51], [3.62, 4.33, 14.31], [12.52, 12.47, 1.11], [9.45, 13.93, 1.57]]}}, "density": {"method": "The volume that VASP's r²SCAN+rVV10 gave after the learned potential's quench.", "known_error": "It was about 4% under the measured density in 32 chalcogenide glasses and films.", "g_per_cm3": 4.32}, "thermal_conductivity": {"method": "Calculated by the harmonic theory of Allen and Feldman, in r²SCAN+rVV10 without spin, by our plane-wave PAW DFT code. That relaxed the cell's atoms again at its volume, to 0.003 eV/Å, and found its force constants by perturbation theory, at 300 eV and Γ. They were interpolated to 4×4×4 wavevectors. The long-ranged forces of the Born charges are left out in this cell, where the filled and empty levels at that k-point, which may be a defect's, lie within 0.5 eV, and the levels there are smeared by 0.05 eV. A mode's diffusivity sums its couplings to the others by the heat flux, and we gave that sum's delta function a Gaussian's standard deviation of 0.38 meV, which is four spacings of the lower half of the modes. The modes have Bose–Einstein statistics, and the structure is frozen at every temperature. Anharmonicity, the long free paths of sound waves, any electrons' heat and a film's interfaces are left out.", "known_error": "It usually reads low, and it failed its check on changes. For about 35 chalcogenide glasses and films at room temperature, it gave a median of about 0.75 of the measured value, and 0.6 to 1.15 for eight in ten. Most bulk selenides read about 0.7, as did Ge₂Sb₂Te₅, the best-measured film, while one laboratory's films and two Te-rich glasses mostly read high. It followed the changes among bulk Ge–Ga–Se glasses, but among like tellurides it did worse than assuming none. Other temperatures are unchecked, and many such glasses soften or crystallise below 600 K.", "at_300_k_w_per_m_k": 0.131, "along_x_y_and_z_at_300_k_w_per_m_k": [0.154, 0.0914, 0.147], "by_temperature_w_per_m_k": {"100 K": 0.12, "150 K": 0.126, "200 K": 0.129, "250 K": 0.13, "300 K": 0.131, "400 K": 0.132, "500 K": 0.132, "600 K": 0.133}}, "run_times": ["r²SCAN+rVV10 relaxation, perturbation theory and Allen–Feldman sums in our DFT code (103 atoms): 1,073 s on 16 vCPUs (AMD EPYC)."]}